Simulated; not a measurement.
{"formula": "NaBePO4", "space_group": "P2_1/c", "property": "relaxed structure and ground state", "method": {"name": "B3LYP", "program": "dft", "in_general": "The crystal is relaxed with density functional theory in a plane-wave PAW code, using B3LYP, a hybrid functional that was fitted to molecules, with a fifth of exact exchange, with spin. DFT starts from a learned potential's guess (PET-MAD or PET-OMat) where that lies near the starting structure, and from the starting structure too where the guess goes far. A few collinear magnetic orders are tried wherever a moment survives, and the relaxation keeps the starting symmetry unless such an order lowers it. All this is at 0 K, for perfectly ordered crystals, without zero-point energy, spin–orbit coupling, a Hubbard U or long-range dispersion forces. Here r²SCAN relaxes each crystal first and searches its magnetic orders. B3LYP then relaxes it again on a coarser k-mesh, and its energy is corrected to the usual mesh by the change that r²SCAN shows between the two. In HSE06, where we tested it, that leaves an error of about 2 meV per atom in an insulator, and up to 20 in a metal. Where both functionals give a crystal no moments and a gap of over 0.15 eV, and r²SCAN shows that the coarser mesh displaces its structure, that is corrected in the same way."}, "structure": {"cell": {"a": 8.2, "b": 7.868, "c": 16.47, "beta": 119.77}, "sites": [["Na", "4e", 0.0032, -0.0056, 0.2497], ["Na", "4e", 0.2977, 0.0331, 0.0692], ["Na", "4e", 0.3575, 0.0284, 0.587], ["Be", "4e", 0.017, 0.168, 0.4188], ["Be", "4e", 0.3204, 0.1676, 0.2408], ["Be", "4e", 0.341, 0.668, 0.4094], ["P", "4e", 0.0247, 0.7101, 0.9193], ["P", "4e", 0.3189, 0.7142, 0.738], ["P", "4e", 0.3404, 0.2107, 0.9087], ["O", "4e", 0.0683, 0.2478, 0.521], ["O", "4e", 0.0977, 0.5265, 0.9352], ["O", "4e", 0.1196, 0.2345, 0.6848], ["O", "4e", 0.13, 0.2267, 0.8771], ["O", "4e", 0.1924, 0.6694, 0.448], ["O", "4e", 0.2081, 0.6672, 0.1539], ["O", "4e", 0.2524, 0.7341, 0.81], ["O", "4e", 0.2803, 0.5296, 0.7026], ["O", "4e", 0.3806, 0.0281, 0.8909], ["O", "4e", 0.393, 0.1674, 0.3523], ["O", "4e", 0.4564, 0.2478, 0.5141], ["O", "4e", 0.4696, 0.248, 0.2136]], "relaxed_in": "B3LYP", "starting_structure": "a measured one from the Crystallography Open Database", "before_relaxation": {"space_group": "P2_1/c", "cell": {"a": 8.178, "b": 7.818, "c": 16.312, "beta": 120.09}, "sites": [["Na", "4e", 0.0022, 0.0046, 0.2499], ["Na", "4e", 0.2945, 0.0305, 0.0682], ["Na", "4e", 0.3573, 0.0288, 0.5881], ["Be", "4e", 0.0199, 0.1693, 0.419], ["Be", "4e", 0.3191, 0.1699, 0.2411], ["Be", "4e", 0.3419, 0.671, 0.409], ["P", "4e", 0.0256, 0.7098, 0.9187], ["P", "4e", 0.3178, 0.7142, 0.7372], ["P", "4e", 0.3395, 0.2113, 0.9084], ["O", "4e", 0.0699, 0.248, 0.5223], ["O", "4e", 0.1021, 0.5276, 0.9358], ["O", "4e", 0.1193, 0.2314, 0.6855], ["O", "4e", 0.1279, 0.223, 0.8762], ["O", "4e", 0.1922, 0.6674, 0.4473], ["O", "4e", 0.2092, 0.6652, 0.1542], ["O", "4e", 0.2505, 0.7322, 0.8094], ["O", "4e", 0.2775, 0.5298, 0.7006], ["O", "4e", 0.3836, 0.0299, 0.8904], ["O", "4e", 0.3921, 0.1645, 0.353], ["O", "4e", 0.4534, 0.2466, 0.5134], ["O", "4e", 0.4707, 0.2499, 0.2137]]}}, "values": {"volume_Å3_per_atom": 10.98, "density_g_per_cm3": 2.74, "formation_energy_eV_per_atom": -2.687, "band_gap_eV": 7.76, "least_direct_gap_eV": 7.76, "magnetic_order": "none"}, "measured": ["The calculation began from the structure of COD 9009570 (Tschermaks Mineralogische und Petrographische Mitteilungen 20 1 1973)."], "notes_on_the_results": {"notes": ["Relaxed NaBePO₄: space group P2_1/c, 84 atoms in the primitive cell, 10.98 Å³ per atom, 2.74 g/cm³", "Neighbours: Na1 has 12 O at 2.51 to 3.18 Å and 3 Be (1 at 3.00, 1 at 3.05 and 1 at 3.06 Å) [distorted NaO₁₂ icosahedron]. Na2 has 6 O at 2.33 to 2.68 Å [1 more O at 3.15 Å]. Na3 has 6 O at 2.35 to 2.69 Å [NaO₆ octahedron, uneven bonds, angles 63 to 118°; 2 more O at 3.22 to 3.26 Å]. Be1, Be2 and Be3 have 4 O at 1.62 to 1.65 Å [BeO₄ tetrahedron, angles 106 to 114°]. P1, P2 and P3 have 4 O at 1.53 to 1.54 Å. O1, O2, O4, O8 and O9 have 1 P at 1.53 to 1.54 Å, 1 Be at 1.63 to 1.64 Å and 2 Na (1 at 2.33 to 2.51 and 1 at 2.69 to 2.85 Å). O3, O7, O11 and O12 have 1 P at 1.54 Å, 1 Be at 1.62 to 1.65 Å and 2 Na at 2.46 to 2.81 Å. O5 and O10 have 1 P at 1.54 Å, 1 Be at 1.63 Å and 2 Na (1 at 2.35 to 2.36 and 1 at 3.09 to 3.14 Å). O6 has 1 P at 1.54 Å, 1 Be at 1.63 Å and 1 Na at 2.53 Å. The shortest Na–Be distance is 2.94 Å, Na–P 3.14 Å, Na–Na 3.48 Å and Be–Be 3.87 Å.", "Formation energy: −2.687 eV per atom, from bcc Na (space group Im-3m), hcp Be (space group P6_3/mmc), black P (space group Cmce; measured enthalpies usually start from red P or else from white P, which lies higher) and O₂ molecules.", "Magnetism: no moments.", "r²SCAN had relaxed the crystal to 10.66 Å³ per atom.", "Band gap (B3LYP): 7.76 eV, direct, at Γ. On this structure r²SCAN's gap is 6.33 eV, and direct."]}, "run_times": {"this_calculation": ["The learned potential PET-MAD, first guess at the structure, which DFT may not use (84 atoms): 14 s on 4 vCPUs (Intel Xeon).", "r²SCAN single point, 3 runs (84 atoms): from 19 s (12 k-points, spin-polarised) to 26 s (48 k-points) on 16 vCPUs (AMD EPYC), summing to 69 s.", "r²SCAN single point (84 atoms, 4 k-points): 38 s on 4 vCPUs (AMD EPYC).", "r²SCAN relaxation (84 atoms, 12 k-points, 5 steps): 13 s on 16 vCPUs (AMD EPYC).", "B3LYP relaxation (84 atoms, 4 k-points, 6 steps): 93 s on 16 vCPUs (AMD EPYC).", "r²SCAN single point with band energies, 2 runs (84 atoms, 12 k-points): 26 s (bands at 5 k-points) and 2.1 min (bands at 43 k-points) on 16 vCPUs.", "B3LYP single point (84 atoms, 8 k-points): 73 s on 32 vCPUs (AMD EPYC).", "Together these used 2.2 vCPU-hours."]}}